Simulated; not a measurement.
{"material": "amorphous Si₈₅B₁₅ at 2.456 g/cm³", "family": "covalent amorphous films", "design": {"base": "Si", "second": "B", "second_percent": 15, "third": null, "third_percent": 0, "fourth": null, "fourth_percent": 0, "packing": 105}, "nominal_atomic_percent": {"B": 15.0, "Si": 85.0}, "method": "One cell of this glass, which learned potentials quenched from the melt and DFT then relaxed. One cell's values scatter about the glass's. Springs hindered gas molecules from forming while it was hot, and where there is Si they also hinder any O from bonding to C or H. The density is an input. So fast a quench leaves far more dangling bonds than a real film has, and the composition may really crystallise or unmix. VASP then calculated the cells in r²SCAN+rVV10 at one k-point, without spin. A cell counts as relaxed if no force is over 0.15 eV/Å. A learned potential proposes how the ions follow a strain or a field, and directions in which it slides are pinned. That can leave one cell's modulus a fifth too high. The moduli are Voigt's averages, an upper bound. Neighbours are counted within 0.4 Å of the sum of their covalent radii but not across four-membered rings, and their means are over the atoms other than hydrogen. The mean bond length averages each kind of bond's median, and leaves out bonds to hydrogen. The formation energy is from the elements' crystals and molecules, whose runs had their own cutoff and k-meshes, with no correction. The electrons' responses are plain r²SCAN's. The spectrum is of independent electrons on a finer mesh, with the empty bands raised by HSE06's shift. The index is at 633 nm, from ε∞ in a finite field, with that spectrum's dispersion. A defect's absorption can pull a cell's index below √ε∞.", "check_against_measurements": {"summary": "Against measurements on deposited films, at their measured densities, this method's mean error, and its root-mean-square error in a change, were: Young's modulus 15% high and 31% (9 cases, and 4 with no value); index 31% high and 76% (10 cases, and 7 with no value); dielectric constant κ 4% low and 23% (13 cases, and 1 with no value). Over amorphous materials of all sorts, they were 1% high and 2% for 50 bond lengths, and 1% high and 13% for 53 coordination numbers. The index did no better than predicting no change. No formation energy or thermal conductivity was compared.", "properties": {"Young's modulus": {"bar": "missed, with an error in a change of 31%, against a bar of 22% and 143% for predicting no change", "least_change_taken_as_resolved": "37%"}, "dielectric constant κ": {"bar": "missed, with an error in a change of 23%, against a bar of 15% and 40% for predicting no change", "least_change_taken_as_resolved": "27%"}, "mean bond length": {"bar": "missed, with an error in a change of 2.7% among films, against a bar of 2% and 22% for predicting no change", "least_change_taken_as_resolved": "4%"}, "mean coordination number": {"bar": "missed, with an error in a change of 13% (15% among films), against a bar of 10% and 69% for predicting no change", "least_change_taken_as_resolved": "17%"}}, "failed": {"refractive index": "an error in a change of 76%, against a bar of 3.5% and 18% for predicting no change"}}, "atoms_in_the_cell": {"B": 16, "Si": 87}, "density_g_per_cm3": 2.456, "youngs_modulus_gpa": 145.866, "mean_coordination": 4.233, "mean_bond_length_angstrom": 2.25, "formation_energy_ev_per_atom": 0.285, "pressure_gpa": 1.657, "bulk_modulus_gpa": 96.062, "shear_modulus_gpa": 58.49, "failures": [], "structure_from_the_learned_potential": {"cubic_cell_side_angstrom": 12.094, "positions_angstrom": {"B": [[4.298, 6.084, 6.758], [6.917, 11.3, 8.721], [6.137, 5.858, 4.257], [11.65, 10.505, 5.589], [5.688, 5.666, 5.896], [7.821, 5.975, 3.962], [7.441, 8.009, 6.303], [8.571, 5.506, 5.548], [9.827, 10.362, 5.04], [7.22, 5.143, 6.617], [7.385, 7.843, 8.036], [11.517, 1.639, 5.296], [7.171, 6.512, 5.524], [11.919, 3.244, 5.624], [11.082, 10.709, 3.901], [1.477, 7.38, 11.141]], "Si": [[7.508, 7.099, 0.711], [6.158, 4.83, 9.817], [11.3, 0.616, 3.559], [8.162, 10.531, 1.042], [3.708, 3.501, 1.72], [0.035, 0.021, 9.211], [8.328, 3.445, 6.024], [2.246, 0.43, 0.499], [0.937, 5.854, 7.958], [4.636, 6.743, 3.334], [5.968, 2.59, 9.183], [11.617, 9.477, 2.329], [4.973, 1.333, 10.846], [0.554, 8.945, 6.284], [2.904, 0.268, 4.62], [5.086, 11.413, 9.641], [6.674, 9.763, 3.412], [3.441, 11.353, 7.964], [4.588, 0.303, 6.258], [11.342, 2.19, 9.24], [11.381, 4.781, 4.49], [6.576, 11.302, 6.731], [10.306, 6.501, 5.704], [2.493, 2.89, 7.762], [1.799, 3.599, 5.507], [6.079, 9.296, 5.692], [1.128, 11.117, 11.045], [11.386, 10.546, 0.216], [0.537, 5.345, 2.56], [10.89, 11.071, 7.45], [3.159, 2.402, 11.755], [10.047, 0.998, 6.493], [9.238, 2.452, 8.145], [6.029, 3.455, 1.571], [8.908, 3.918, 11.76], [9.077, 9.529, 3.145], [7.524, 0.793, 3.565], [3.964, 8.616, 4.617], [4.717, 2.413, 7.222], [0.015, 3.481, 11.004], [2.09, 9.081, 10.168], [4.322, 9.017, 0.536], [4.446, 9.351, 10.405], [2.884, 5.682, 2.149], [9.796, 4.82, 8.512], [8.909, 7.126, 2.636], [4.144, 8.099, 7.021], [8.532, 1.611, 11.226], [1.688, 0.712, 7.807], [4.017, 11.156, 1.403], [2.423, 5.778, 6.08], [6.281, 11.721, 1.924], [10.39, 8.952, 10.946], [10.585, 5.151, 10.678], [11.589, 7.091, 11.565], [1.783, 7.663, 4.795], [11.177, 7.094, 1.828], [10.115, 9.202, 8.627], [0.745, 0.154, 5.714], [1.66, 8.719, 2.68], [5.911, 3.699, 5.684], [8.11, 8.894, 11.464], [2.139, 3.685, 10.069], [2.301, 9.309, 7.816], [8.424, 11.817, 5.429], [5.543, 8.032, 8.865], [7.784, 9.511, 9.17], [5.863, 8.117, 1.944], [9.458, 1.245, 2.347], [3.145, 10.417, 3.383], [7.711, 5.871, 8.404], [9.164, 8.55, 5.505], [0.925, 1.456, 2.204], [11.766, 3.89, 7.523], [6.863, 4.976, 12.064], [11.337, 7.458, 7.543], [9.793, 3.435, 1.742], [12.082, 3.4, 1.278], [2.636, 2.345, 3.552], [7.7, 1.039, 9.126], [2.272, 6.007, 9.9], [6.563, 1.474, 0.422], [6.983, 3.051, 3.715], [2.505, 7.559, 0.767], [4.36, 5.997, 8.819], [9.022, 4.348, 3.805], [9.7, 0.046, 0.396]]}}, "structure_relaxed_by_dft": {"cubic_cell_side_angstrom": 12.094, "positions_angstrom": {"B": [[4.323, 6.133, 6.788], [6.819, 11.399, 8.76], [6.169, 5.983, 4.259], [11.601, 10.444, 5.593], [5.727, 5.739, 5.883], [7.828, 6.04, 3.919], [7.57, 8.035, 6.277], [8.633, 5.399, 5.448], [9.835, 10.357, 4.978], [7.283, 5.118, 6.597], [7.734, 7.937, 8.045], [11.456, 1.644, 5.366], [7.254, 6.523, 5.524], [11.918, 3.207, 5.68], [11.066, 10.645, 3.802], [1.474, 7.413, 11.106]], "Si": [[7.525, 7.107, 0.762], [6.21, 4.851, 9.856], [11.39, 0.53, 3.533], [8.204, 10.586, 1.02], [3.631, 3.518, 1.676], [11.99, 12.01, 9.172], [8.255, 3.34, 6.0], [2.218, 0.418, 0.471], [0.95, 5.816, 7.984], [4.667, 6.798, 3.301], [5.944, 2.618, 9.24], [11.642, 9.421, 2.234], [4.945, 1.395, 10.905], [0.555, 8.923, 6.274], [2.896, 0.253, 4.615], [4.969, 11.519, 9.662], [6.742, 9.766, 3.437], [3.367, 11.431, 7.938], [4.578, 0.353, 6.259], [11.292, 2.134, 9.3], [12.052, 4.97, 4.721], [6.555, 11.34, 6.757], [10.373, 6.416, 5.622], [2.403, 2.87, 7.814], [1.877, 3.534, 5.476], [6.172, 9.324, 5.72], [1.142, 11.099, 10.987], [11.374, 10.481, 0.099], [0.645, 5.386, 2.514], [10.68, 10.917, 7.424], [3.103, 2.412, 11.755], [10.001, 0.971, 6.559], [9.215, 2.402, 8.199], [5.922, 3.502, 1.598], [8.931, 3.94, 11.948], [9.093, 9.586, 3.076], [7.515, 0.769, 3.586], [4.027, 8.653, 4.603], [4.66, 2.455, 7.282], [0.007, 3.433, 11.057], [2.114, 9.079, 10.123], [4.357, 9.041, 0.472], [4.485, 9.385, 10.343], [2.944, 5.732, 2.075], [9.778, 4.723, 8.595], [8.971, 7.155, 2.641], [4.149, 8.157, 6.934], [8.543, 1.643, 11.335], [1.535, 0.714, 7.773], [4.031, 11.165, 1.359], [2.395, 5.787, 6.07], [6.31, 11.705, 1.874], [10.302, 8.903, 10.818], [10.563, 5.094, 10.746], [11.575, 7.08, 11.508], [1.829, 7.689, 4.789], [11.198, 7.068, 1.783], [9.774, 8.912, 8.483], [0.699, 0.076, 5.627], [1.695, 8.744, 2.645], [5.843, 3.761, 5.75], [8.105, 8.901, 11.52], [2.108, 3.721, 10.104], [2.315, 9.341, 7.782], [8.414, 11.796, 5.453], [5.63, 8.077, 8.738], [7.412, 9.589, 9.364], [5.863, 8.169, 1.919], [9.482, 1.267, 2.424], [3.18, 10.419, 3.357], [7.771, 5.859, 8.403], [9.228, 8.477, 5.322], [0.94, 1.436, 2.2], [11.752, 3.857, 7.617], [6.869, 4.991, 0.033], [11.357, 7.387, 7.488], [9.871, 3.479, 1.941], [0.035, 3.406, 1.337], [2.666, 2.324, 3.527], [7.668, 1.076, 9.226], [2.311, 6.03, 9.891], [6.545, 1.543, 0.484], [6.696, 2.939, 3.745], [2.529, 7.6, 0.719], [4.436, 6.026, 8.862], [8.614, 4.216, 3.742], [9.796, 0.089, 0.441]]}}, "run_times": ["melt and quenches on learned NEPs in LAMMPS, and an anneal on PET-MAD-S 1.6, 6 runs (97 to 104 atoms): 2,936 to 3,270 s each on 4 vCPUs (AMD EPYC).", "r²SCAN+rVV10 relaxation in VASP, 6 runs (97 to 104 atoms): 278 to 747 s each on 16 vCPUs (AMD EPYC, Intel Xeon).", "r²SCAN response to a field in VASP, with no result, 3 runs: 47 to 69 s each on 16 vCPUs (AMD EPYC).", "r²SCAN+rVV10 elastic constants in VASP, 6 runs (97 to 104 atoms): 420 to 972 s each on 16 vCPUs (AMD EPYC, Intel Xeon).", "HSE06 levels in VASP, 4 runs (97 to 104 atoms): 70 to 106 s each on 16 vCPUs (AMD EPYC, Intel Xeon).", "r²SCAN optical spectrum in VASP, 4 runs (97 to 104 atoms): 251 to 472 s each on 16 vCPUs (AMD EPYC, Intel Xeon).", "r²SCAN response to a field in VASP (104 atoms): 1,487 s on 16 vCPUs (Intel Xeon).", "r²SCAN+rVV10 force constants in VASP (104 atoms): 502 s on 16 vCPUs (Intel Xeon)."]}